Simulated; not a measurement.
{"property": "adsorption energy", "adsorbate": "WF6", "adsorbate_name": "tungsten hexafluoride", "adsorbate_formula": "F6W", "surface": "bare monoclinic HfO₂(-111)", "series": ["Adsorption of compounds of W on bare monoclinic HfO₂(-111), changing the ligands", "Adsorption of the compounds MF6 on bare monoclinic HfO₂(-111), changing the central atom M", "Adsorption of WF6 on bare oxides, changing the oxide", "Adsorption of WF6 on bare HfO₂, changing its form and face", "Adsorption of WF6 on monoclinic HfO₂(-111), changing how the surface is ended"], "definition": "The energy of the slab with one adsorbate, less those of the relaxed clean slab and the free adsorbate, so that a negative one means binding. It has no zero-point, thermal or spin–orbit term.", "method": "Plane-wave PAW DFT, with a dipole correction and Gaussian smearing of 0.01 eV, extrapolated to none. r²SCAN+rVV10 relaxed the slabs at a cutoff of 570 eV with the Γ point. rev-vdW-DF2, RPBE-D3, HSE06-D3 and ωB97M-V are self-consistent single points on those structures, at 510 eV (570 for ωB97M-V). D3 is the dftd3 library's, with zero damping for RPBE and Becke–Johnson damping for HSE06. The free adsorbate is in a box, at Γ. The DFT code's cutoffs are the middle of a smooth edge, and its single points have its search for lower electronic states. The slab's runs have no spin, and that with the adsorbate was tested for a magnetic state.", "slab": "The slab was cut from the bulk crystal, with 3 trilayers, of which the lowest is held. Its back is bare and relaxed. Its cell has 72 O and 36 Hf, and one adsorbate on one side, which is 0.76 per nm².", "search": "The learned potential PET-MAD with D3 and another learned potential proposed poses from 240 starts and 48 further moves. DFT took a few steps in 12 trials, and went on to relax 5. The search was for the whole molecule, and didn't look for its reactions, whose products may lie much lower. Starts were put in contact, so a barrier may lie between the gas and a structure here.", "known_errors": "Against 25 measured energies of small molecules on bare MgO, TiO₂ and ZnO, r²SCAN+rVV10 passed our check. It missed them by 0.12 eV on average (20% of their mean), always binding too strongly, and changes between like cases by 0.08 eV (23%). The other methods' errors in the energies were 9% in rev-vdW-DF2, 17% in RPBE-D3, 24% in HSE06-D3 and 19% in ωB97M-V. None of those adsorbates had F or W, so this case counts as unchecked. In 76 adsorptions of molecules on silicon and, less often, its oxide and nitride, mostly weak ones, the mean differences from our values corrected to CCSD(T) were 8% (0.05 eV) for r²SCAN+rVV10, 10% for rev-vdW-DF2, 12% for ωB97M-V, 15% for RPBE-D3 and 17% for HSE06-D3. In 70 random cases, two searches that were at least as thorough as this one differed by over 0.05 eV in five (by up to 1.2 eV, or about 50%), and in a sixth only one of them found a minimum with the molecule whole. So a lower structure is missed in a few per cent or more. In 25 cases, 1.3 to 2 times the area moved the energy by 0.02 eV on average (1%), and 0.19 at most. In 27 cases on nine crystalline faces, a slab half as thick again moved it by 0.01 eV on average (1%) and 0.08 at most, but on rutile TiO₂(110) the thickness moved it by up to 0.3 eV (12%).", "adsorption_energy_eV": {"r²SCAN+rVV10": -2.7, "rev-vdW-DF2": -2.11, "RPBE-D3": -1.71, "HSE06-D3": -2.67, "ωB97M-V": -2.78}, "agreement": "The 5 functionals agree on the sign. They span 1.07 eV, or 40% of r²SCAN+rVV10's value.", "lower_product_from_another_start": {"about": "So in r²SCAN+rVV10 the whole adsorbate is at best metastable. The barrier to this wasn't calculated and may be high, and other products may lie lower.", "binding": "It is split into F5W (bonded to the surface's Hf and O) and F (bonded to the surface's Hf). Within the adsorbate 1 W–F bond opened. Within the slab 2 Hf–O bonds opened.", "energy_from_the_same_zero_eV": {"r²SCAN+rVV10": -3.06, "rev-vdW-DF2": -2.38, "RPBE-D3": -1.83, "HSE06-D3": -2.96, "ωB97M-V": -3.13}}, "log10_of_the_desorption_rate_per_s": {"about": "Only an estimate, which takes the binding energy for the barrier. Its prefactor of 1e16 per second is assumed, and could be off by two or three powers of ten. Each 0.1 eV of error in the energy is about another, and r²SCAN+rVV10 mostly binds too strongly, so the true rate is probably higher, and may lie outside the range. A reaction may come first.", "150 °C": {"r²SCAN+rVV10": -16, "range_over_the_functionals": [-17, -4]}, "300 °C": {"r²SCAN+rVV10": -8, "range_over_the_functionals": [-8, 1]}}, "in_r²SCAN+rVV10": {"geometry": {"about": "A bond here is a distance within 0.4 Å of the sum of two covalent radii, or 0.3 Å with H.", "binding": "Its W is bonded to 1 O of the surface; 2 of its F are each bonded to 1 Hf of the surface.", "bonds_to_the_surface": {"adsorbate W (which had bonds to 6 F) to surface O (which had bonds to 2 Hf)": {"ang": [1.83], "bond_index_ICOBI": [1.09]}, "adsorbate F (which had bonds to 1 W) to surface Hf (which had bonds to 6 O)": {"ang": [2.12, 2.16], "bond_index_ICOBI": [0.41, 0.38]}}, "height_of_its_lowest_F_over_the_outermost_O_ang": 0.62, "its_most_changed_bonds_free_and_adsorbed_ang": {"W–F": [[1.838, 2.141], [1.838, 2.092], [1.838, 1.868], [1.838, 1.859]]}, "largest_move_in_the_slab_but_for_H_ang": {"O": 0.47}, "shortest_distance_to_its_periodic_images_ang": 8.27}, "parts_of_the_energy_eV": {"straining_the_slab": 1.97, "straining_the_adsorbate": 4.06, "joining_the_two_in_those_shapes": -8.73}, "rVV10's_term_within_the_whole_eV": -0.47, "bader_charges_e": {"net_on_the_adsorbate's_atoms": -0.43, "at_its_closest_bonds_before_and_after": {"adsorbate W (which had bonds to 6 F)": [3.51, 3.4], "surface O (which had bonds to 2 Hf)": [-1.25, -1.16], "adsorbate F (which had bonds to 1 W)": [-0.58, -0.74], "surface Hf (which had bonds to 6 O)": [2.69, 2.75]}}, "dipole_of_the_free_adsorbate_debye": 0.0, "shift_of_the_vacuum_level_on_adsorption_eV": 0.8, "other_relaxed_structures": [{"binding": "Its W is bonded to 1 O of the surface; 3 of its F are each bonded to 1 Hf of the surface.", "closest_bonds": ["adsorbate W (which had bonds to 6 F) to surface O (which had bonds to 3 Hf), 1.87 Å", "adsorbate F (which had bonds to 1 W) to surface Hf (which had bonds to 6 O), 2.13 Å"], "energy_from_the_same_zero_eV": -2.66}], "structure": {"about": "In Å, from the slab's nearest atom, with z along the outward normal.", "cell_ang": [[11.87, 0.0, 0.0], [-4.945, 11.033, 0.0], [0.0, 0.0, 30.0]], "adsorbate": ["W 0.35 0.56 1.70", "F -0.93 -0.22 2.79", "F 0.20 1.94 2.93", "F 1.01 -1.16 2.00", "F -1.48 1.39 1.12", "F 2.18 0.81 1.91", "F 0.91 2.30 0.59"], "nearest_atoms_of_the_slab": ["O 0.00 0.00 0.00", "Hf 1.37 2.99 -1.36", "Hf -1.89 0.91 -0.95", "O -0.65 2.42 -1.42", "O -2.97 2.77 -0.54", "O 3.38 2.60 -0.69", "O 1.82 1.01 -1.99", "O 0.26 4.77 -1.07", "O 2.69 -0.99 -0.55", "O -2.96 -1.04 -0.57", "Hf 3.89 0.59 -1.20", "O -0.33 -2.51 -1.08", "Hf 0.94 -0.97 -1.66", "Hf -1.75 4.26 -1.25"]}}, "orbital_levels_from_the_vacuum_eV": {"about": "A thin slab's edges differ from a thick crystal's, and may be those of either face. An empty level within 1.2 eV of the vacuum is left out.", "r²SCAN+rVV10": {"clean_slab_over_the_whole_zone": {"highest_filled": -6.84, "lowest_empty": -2.36}, "free_adsorbate": {"highest_filled": -11.17, "lowest_empty": -5.23}, "clean_slab_on_the_mesh": {"highest_filled": -6.86, "lowest_empty": -2.3}, "with_the_adsorbate_on_the_mesh": {"highest_filled": -7.67, "lowest_empty": -4.68, "shares_of_those_on_the_adsorbate": [0.0, 0.88]}}, "HSE06": {"clean_slab_over_the_whole_zone": {"highest_filled": -7.52, "lowest_empty": -1.91}, "free_adsorbate": {"highest_filled": -12.37, "lowest_empty": -4.98}, "with_the_adsorbate_on_the_mesh": {"highest_filled": -8.38, "lowest_empty": -4.36, "shares_of_those_on_the_adsorbate": [0.0, 0.87]}}}, "runs_below": "They are those on the slab with its adsorbate, and any that ran out of memory. The references' had like inputs, and are left out with their warnings. The first steps were stopped after six on purpose, which the DFT code can call a failure.", "run_times": ["relaxations with a learned potential, and not DFT (115 atoms): 32 s on one shared H100.", "search for poses with the learned potential PET-MAD-S 1.6.0 and D3 (115 atoms): 1,189 s on 16 vCPUs (AMD EPYC).", "r²SCAN+rVV10 first steps from several poses in the DFT code, 4 runs (115 atoms): 230 to 818 s each on 8 vCPUs (AMD EPYC).", "r²SCAN+rVV10 relaxation, 3 runs (115 atoms): 97 to 158 s each on 8 vCPUs (AMD EPYC).", "r²SCAN+rVV10 single point, 3 runs (115 atoms): 289 to 467 s each on 8 vCPUs (AMD EPYC).", "rev-vdW-DF2 and RPBE single points, 2 runs (115 atoms): 76 to 82 s each on 8 vCPUs (AMD EPYC).", "HSE06 single point, 2 runs (115 atoms): 20 to 21 s each on one H200.", "ωB97M-V single point, 2 runs (115 atoms): 34 to 39 s each on one H200."]}